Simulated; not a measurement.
{"step": "CCC* → C2* + C*", "face": "θ-CuAl₂(001)", "about": "Part of a network of reactions for the thermal atomic layer deposition of CuAl2 on itself. The slab was cut from the crystal at rev-vdW-DF2's lattice (a = 6.044, c = 4.870 Å), and is 7.1 Å thick, with its lowest 55% of atoms held and Al outermost. In rev-vdW-DF2 it had the lowest surface energy of 29 endings of 9 low-index faces that aren't polar, each in its smallest cell, at chemical potentials midway between those of the film's equilibria with its two neighbouring solids. In rev-vdW-DF2's tests of this slab with Cl, CO and an adatom, a finer k-mesh than the energies' moved an energy of adsorption by up to 0.07 eV (5.8%), a wider cell (where the site was the same) by 0.02 eV (1.8%), and more held layers by 0.10 eV (8.0%), where the percentages are of those energies' mean size. The film is taken to be this form of the crystal, though it may grow in another, or be amorphous.", "method": "Plane-wave PAW DFT in our DFT code. rev-vdW-DF2 made the structures and vibrations, from starts that learned potentials proposed, and r²SCAN+rVV10, optB88-vdW and RPBE are single points on those structures. optB88-vdW is close kin to rev-vdW-DF2, so their agreement shows little, and RPBE has no dispersion, so it binds large fragments too weakly. A star marks what is adsorbed. Each fragment is alone in its cell on a clean face, where a film that grows is crowded and rough. Energies are electronic, with no zero-point energy unless they say so. The slab is Al64Cu24, with its lowest 48 atoms held, in a cell of 1.46 nm² by 22.5 Å, with a dipole correction. Its k-mesh is 3×3 for structures and 3×3 for energies, which are extrapolated from a Gaussian smearing of 0.2 eV. Each energy had a search for lower electronic states. rev-vdW-DF2's also tested for a magnet, and the other methods have spin only where it found one. Wavenumbers are with the slab held still, so by the reduced mass the stretch of a bond to one of its atoms is too low, by up to about half where that atom is much the lighter. Reactants and products are each at their lowest found, and apart, from runs that aren't among those timed here. Atoms count as bonded within 1.22 times the sum of their covalent radii plus 0.1 Å, and hollows of different stacking aren't told apart.", "search": "The learned potential PET-MAD began 18 scans and 40 guesses with the bonds half made, and refined the lowest, which it also tried at 24 other places. Another learned potential climbed from 32 copies of the lowest tops. DFT tried 4 of the lowest paths, and a lower one may exist. Moves between sites and conformers are taken to be faster than the step. One calculator jumped between all these structures, which is the likely cause of any warning on its trajectory's energy.", "known_errors": ["Against 15 barriers of small molecules on Ru, Rh, Ir and NiAl, derived from measurements (three are those of functionals that match molecular beams, one of them RPBE), the mean absolute error was 0.41 eV (46% of the mean size) in rev-vdW-DF2, 0.50 (55%) in r²SCAN+rVV10, 0.35 (39%) in optB88-vdW and 0.16 (18%) in RPBE. On average rev-vdW-DF2 put the 7 from the gas 0.56 eV (77%) too low, the 5 splittings on the surface 0.29 eV (31%) too low and the 3 recombinations 0.28 eV (22%) too high. In rev-vdW-DF2, 29 differences between them of over 0.2 eV (0.87 on average) were 58% off, and 86% had the right sign. So rev-vdW-DF2 missed our pass mark (0.2 eV and 25%, with differences under 50% off and 85% right in sign). RPBE met it. Trends between faces are barely tested. No measured case had a halogen, a precursor or a large ligand, or was on Mo or a silicide.", "No measured case had B, Si, P, a bare cluster or a C–C scission, and the error in an energy of formation grows with each atom.", "A random 162 steps were searched again on PET-MAD alone, about three times as hard and from another seed. In rev-vdW-DF2 its top was over 0.1 eV lower (about 14% of a typical barrier) in 24, and that much higher in 11. Only 10 of the lower ones were converged saddles that lead to the products, and those were at most 0.5 eV lower.", "As a test of the program alone, VASP made r²SCAN+rVV10 single points on the same structures for 1099 steps of smaller fragments without spin. Its barriers differed from our DFT code's by a mean 0.004 eV (0.6% of their mean size), and by at most 0.03."], "outcome": "The top is a saddle that was converged on DFT's forces, with a negative curvature along its mode. DFT relaxations from its two sides gave the structures before and after it. Those could stop at 0.05 eV/Å, so either may be a shelf and no true minimum.", "top_above_the_reactants_eV": {"rev-vdW-DF2": 1.35, "r²SCAN+rVV10": 1.43, "optB88-vdW": 1.43, "RPBE": 1.42, "range": "0.08 eV, 6% of their mean size (0.08 eV without RPBE)"}, "reaction_energy_eV": {"rev-vdW-DF2": 0.06, "r²SCAN+rVV10": 0.17, "optB88-vdW": 0.09, "RPBE": 0.15, "range": "0.11 eV, 94% of their mean size (0.11 eV without RPBE)", "signs": "agree"}, "rates": {"about": "By transition-state theory, at kT/h over the highest in free energy of the top and the two sides, with no tunnelling, diffusion or count of equivalent paths. Where two fragments meet, a constant is per site, and is to be multiplied by both coverages. The adsorbate's atoms vibrate harmonically on a rigid slab, with imaginary modes and those under 50 cm⁻¹ raised to that, which understates the entropy of what is loosely bound.", "°C": [200, 300, 400], "forward": {"rev-vdW-DF2_zero_point_change_to_the_top_eV": -0.09, "rev-vdW-DF2_prefactor_over_the_top_at_300_°C_per_s": "8.0e+12", "log10_rate_constant_per_s": {"rev-vdW-DF2": [-0.6, 1.8, 3.5], "r²SCAN+rVV10": [-1.4, 1.2, 3.0], "optB88-vdW": [-1.4, 1.2, 3.0], "RPBE": [-1.3, 1.3, 3.0], "range": [0.8, 0.6, 0.5], "range_without_RPBE": [0.8, 0.6, 0.5]}}, "backward": {"rev-vdW-DF2_zero_point_change_to_the_top_eV": -0.03, "rev-vdW-DF2_prefactor_over_the_top_at_300_°C_per_s": "1.2e+13", "log10_rate_constant_per_s": {"rev-vdW-DF2": [-0.4, 2.0, 3.7], "r²SCAN+rVV10": [0.1, 2.4, 4.0], "optB88-vdW": [-0.8, 1.6, 3.4], "RPBE": [-0.1, 2.2, 3.9], "range": [0.9, 0.8, 0.6], "range_without_RPBE": [0.9, 0.8, 0.6]}}}, "in_rev-vdW-DF2": {"apart": {"CCC*": "C to 2 Al (×3)", "C*": "C to 4 Al and 1 Cu", "C2*": "C to 2 Al and 1 Cu (×2)"}, "along_the_path": {"before": {"eV_against_the_top_on_the_structures_mesh": -0.35, "parting_C2–C3_Å": 1.5, "bonded": "C to 3 Al; C to 2 Al; C to 3 Al and 1 Cu"}, "top": {"eV_against_the_top_on_the_structures_mesh": 0.0, "parting_C2–C3_Å": 1.97, "bonded": "C to 3 Al; C to 2 Al; C to 3 Al and 1 Cu"}, "after": {"eV_against_the_top_on_the_structures_mesh": -1.26, "parting_C2–C3_Å": 3.25, "bonded": "C to 2 Al (×2); C to 4 Al and 1 Cu"}}, "at_the_top": {"bonds_to_the_slab_Å": {"C1–Al(s)": [2.07, 2.07, 2.12], "C2–Al(s)": [1.99, 2.19], "C3–Cu(s)": [2.02], "C3–Al(s)": [2.03, 2.07, 2.12]}, "own_bonds_Å": {"C1–C2": 1.35}, "bader_charge_e": -4.24, "bader_charges_e": {"C1": -1.51, "C2": -0.76, "C3": -1.97}, "work_function_eV": {"clean": 4.06, "with_it": 4.16}, "d_band_centre_of_the_bonded_atoms_when_clean_eV": -3.8, "largest_move_of_a_slab_atom_Å": 0.9, "wavenumbers_cm-1": "351i 269 329 408 429 446 499 601 1332", "structure_Å": "C1 0.00 0.00 1.20; C2 -0.73 1.14 1.24; C3 0.00 2.92 0.85; Al(s) -1.35 -1.07 0.06; Al(s) 1.24 1.40 0.32; Al(s) 1.40 -1.41 0.45; Al(s) -2.29 1.89 0.25; Cu(s) -0.25 2.92 -1.16; Al(s) -1.21 4.57 0.51; Al(s) 1.68 4.11 0.31"}}, "doubts": ["Some of these results are doubtful; see the notes after them."], "notes_on_the_results": {"doubts": ["CCC* moves an atom of the slab by 0.86 Å, so it doesn't simply lie on the face as that was cut.", "The top moves distant atoms of the slab by up to 0.6 Å, so its energy may include a change of the face itself."]}, "run_times": ["a search for a fragment's poses with the learned potential PET-MAD (91 atoms): 339 s on 16 vCPUs (AMD EPYC).", "a search for a step's saddles with the learned potential PET-MAD (91 atoms): 586 s on 16 vCPUs (AMD EPYC).", "rev-vdW-DF2 search for a saddle and its ends in our DFT code, with the learned potential PET-MAD choosing the steps, 2 runs (91 atoms): 1,101 to 1,139 s each on 16 vCPUs (AMD EPYC).", "rev-vdW-DF2 relaxation of a slab in our DFT code (88 atoms): 45 s on 16 vCPUs (AMD EPYC).", "rev-vdW-DF2 single point on a slab in our DFT code, with a search for lower electronic states, 3 runs (88 to 91 atoms): 23 to 262 s each on 16 vCPUs (AMD EPYC).", "r²SCAN+rVV10 single point on a slab in our DFT code, with a search for lower electronic states, 2 runs (88 to 91 atoms): 96 to 165 s each on 16 vCPUs (AMD EPYC).", "optB88-vdW single point on a slab in our DFT code, with a search for lower electronic states, 2 runs (88 to 91 atoms): 29 to 49 s each on 16 vCPUs (AMD EPYC).", "RPBE single point on a slab in our DFT code, with a search for lower electronic states, 2 runs (88 to 91 atoms): 28 to 31 s each on 16 vCPUs (AMD EPYC).", "searches for saddles and their ends with a learned potential, and not DFT (91 atoms): 16 s on one shared H100.", "rev-vdW-DF2 force constants of an adsorbate by finite differences in our DFT code (91 atoms): 386 s on 16 vCPUs (AMD EPYC)."]}